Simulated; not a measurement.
{"material": "La(001) on B-ended Ta₂B(001) (CuAl₂ structure)", "family": "metal films on borides", "design": {"metal": "La(001)", "substrate": "Ta2B(001):B"}, "interface": "La(001) on B-ended Ta₂B(001) (CuAl₂ structure)", "metal_structure": "fcc", "model": "A clean film on a clean face, at 0 K. It is strained to a common cell with at least six of its atoms to a layer, and never to a smaller one or a multiple of that, even where the two lattices match, so it usually meets the face at many different sites. The work of adhesion is the work to part them, or twice the metal's surface energy if that is less. The contact angle follows from it by the Young–Dupré equation.", "method": "r²SCAN+rVV10 with PAW at 450 eV, in the DFT code. The learned potential PET-MAD searched for the face's reconstruction and the film's placing, and DFT relaxed the lowest that it found, with the ceramic's lower half held and the film's outer layers rigid. There is no dipole correction. Each material's crystal and surface energy, and an insulator's band edges, were calculated once beforehand, and aren't among this design's timed runs.", "check_against_measurements": {"summary": "The work of adhesion was compared with published wetting, mostly read at second hand (Samsonov 1973, Passerone 2006 and 2007, and others). Nearly all is of liquid drops, whose works were divided by 0.78, the median ratio of the liquids' measured tensions to the calculated surface energies. On 18 pairs, changes were 1.21 J/m² off, against 1.36 for predicting none. All 18 were calculated to wet fully, though 13 were measured at over 90°, perhaps on oxidised faces. Each value is then twice the metal's surface energy, whatever the substrate. With one disputed pair, Cu on TiB₂, the method is no better than predicting no change. The height is unchecked. Those pairs are all on TiB₂, ZrB₂ and HfB₂, so the other borides are unchecked, as are films of Sb, Bi and compounds.", "properties": {"work of adhesion": {"bar": "missed, with an error in a change of 1.21 J/m² where at most 0.45 was allowed, and 55% of signs right where 80% were needed", "least_change_taken_as_resolved": "1.3 J/m²"}}}, "known_limit": "The work to part is the strained film's, while the metal's surface energy is the unstrained one. The contact angle, the cap on the work of adhesion and any interface energy therefore mix the two, and may be biased where the strain changes the film's area by over 5%, as it does in this cell. The size of that bias wasn't calculated.", "warnings": ["This face's ending names its highest atoms, or an ionic crystal's highest cation, which needn't make up its whole outer plane."], "caution": "Some of these results are doubtful; see the notes after them.", "work_of_adhesion_J_per_m2": 1.68, "work_to_part_J_per_m2": 2.7, "work_to_part_before_sides_relax_J_per_m2": 2.95, "work_to_part_by_PET_MAD_J_per_m2": 2.38, "given_back_as_sides_relax_J_per_m2": {"film": 0.16, "ceramic": 0.09}, "contact_angle_degrees": 0, "metal_surface_energy_J_per_m2": 0.84, "ceramic_surface_energy_mean_of_both_faces_J_per_m2": 3.34, "first_layer_above_highest_ceramic_atom_angstrom": 2.06, "first_layer_to_nearest_ceramic_atom": {"La–Ta": {"least_angstrom": 2.88, "mean_angstrom": 3.18, "film_atoms": 9, "film_atoms_near_the_least": 6, "near_means_within_angstrom": 0.35}, "La–B": {"least_angstrom": 2.49, "mean_angstrom": 2.83, "film_atoms": 9, "film_atoms_near_the_least": 3, "near_means_within_angstrom": 0.35}}, "in_the_top_angstrom_of_a_cell_of_the_bare_face": "2 B and 4 Ta", "area_angstrom2": 133.4, "film_principal_strains": [0.041, 0.041], "angle_as_laid_between_film_shortest_in_plane_bond_and_face_shortest_repeat_degrees": 0.0, "k_mesh": [2, 2, 1], "crystals": ["Ta₂B is indexed in I4/mcm, with a = 5.775 Å, c = 4.853 Å, as DFT relaxed it. It started from the Crystallography Open Database's entry 1511330, which PET-MAD relaxed first."], "structure_relaxed_by_PET_MAD": {"cell_angstrom": [[11.55, 0.0, 0.0], [0.0, 11.55, 0.0], [0.0, 0.0, 29.076]], "elements": ["Ta", "Ta", "Ta", "Ta", "Ta", "Ta", "Ta", "Ta", "Ta", "Ta", "Ta", "Ta", "Ta", "Ta", "Ta", "Ta", "B", "B", "B", "B", "B", "B", "B", "B", "Ta", "Ta", "Ta", "Ta", "Ta", "Ta", "Ta", "Ta", "Ta", "Ta", "Ta", "Ta", "Ta", "Ta", "Ta", "Ta", "B", "B", "B", "B", "B", "B", "B", "B", "Ta", "Ta", "Ta", "Ta", "Ta", "Ta", "Ta", "Ta", "Ta", "Ta", "Ta", "Ta", "Ta", "Ta", "Ta", "Ta", "B", "B", "B", "B", "B", "B", "B", "B", "Ta", "Ta", "Ta", "Ta", "Ta", "Ta", "Ta", "Ta", "Ta", "Ta", "Ta", "Ta", "Ta", "Ta", "Ta", "Ta", "B", "B", "B", "B", "B", "B", "B", "B", "La", "La", "La", "La", "La", "La", "La", "La", "La", "La", "La", "La", "La", "La", "La", "La", "La", "La", "La", "La", "La", "La", "La", "La", "La", "La", "La", "La", "La", "La", "La", "La", "La", "La", "La", "La"], "positions_angstrom": [[4.829, 1.934, 5.5], [4.829, 7.709, 5.5], [10.604, 1.934, 5.5], [10.604, 7.709, 5.5], [0.947, 3.842, 5.5], [0.947, 9.617, 5.5], [6.722, 3.842, 5.5], [6.722, 9.617, 5.5], [1.934, 0.948, 5.5], [1.934, 6.723, 5.5], [7.709, 0.948, 5.5], [7.709, 6.723, 5.5], [3.841, 4.83, 5.501], [3.841, 10.606, 5.501], [9.617, 4.83, 5.501], [9.617, 10.606, 5.501], [2.888, 2.888, 6.632], [2.888, 8.663, 6.632], [8.663, 2.888, 6.632], [8.663, 8.663, 6.632], [0.0, 0.001, 6.638], [0.0, 5.776, 6.638], [5.776, 0.001, 6.638], [5.776, 5.776, 6.638], [1.92, 4.808, 7.89], [1.92, 10.583, 7.89], [7.695, 4.808, 7.89], [7.695, 10.583, 7.89], [4.807, 3.856, 7.889], [4.807, 9.631, 7.889], [10.582, 3.856, 7.889], [10.582, 9.631, 7.889], [3.855, 0.968, 7.889], [3.855, 6.743, 7.889], [9.63, 0.968, 7.889], [9.63, 6.743, 7.889], [0.968, 1.92, 7.89], [0.968, 7.696, 7.89], [6.743, 1.92, 7.89], [6.743, 7.696, 7.89], [0.0, 0.0, 9.082], [0.0, 5.775, 9.082], [5.775, 0.0, 9.082], [5.775, 5.775, 9.082], [2.888, 2.888, 9.082], [2.888, 8.663, 9.082], [8.663, 2.888, 9.082], [8.663, 8.663, 9.082], [4.801, 1.911, 10.345], [4.799, 7.688, 10.363], [10.576, 1.914, 10.35], [10.583, 7.704, 10.328], [0.961, 3.85, 10.32], [0.976, 9.65, 10.357], [6.753, 3.863, 10.354], [6.749, 9.632, 10.357], [1.912, 0.967, 10.346], [1.913, 6.76, 10.351], [7.697, 0.963, 10.333], [7.685, 6.755, 10.357], [3.866, 4.8, 10.351], [3.866, 10.574, 10.36], [9.628, 4.799, 10.342], [9.633, 10.587, 10.342], [2.893, 2.875, 11.642], [2.884, 8.661, 11.655], [8.675, 2.893, 11.657], [8.649, 8.667, 11.666], [11.56, 0.027, 11.678], [11.547, 5.782, 11.623], [5.776, -0.027, 11.663], [5.772, 5.771, 11.657], [1.914, 4.81, 12.658], [1.882, 10.572, 12.826], [7.669, 4.76, 12.838], [7.696, 10.564, 12.832], [4.765, 3.872, 12.846], [4.788, 9.652, 12.83], [10.558, 3.88, 12.798], [10.589, 9.641, 12.704], [3.886, 0.996, 12.787], [3.874, 6.769, 12.845], [9.624, 0.964, 12.8], [9.653, 6.764, 12.704], [0.96, 1.939, 12.795], [0.979, 7.666, 12.861], [6.747, 1.913, 12.685], [6.784, 7.667, 12.84], [11.55, 0.04, 13.604], [11.546, 5.754, 13.504], [5.787, -0.001, 13.547], [5.774, 5.762, 13.47], [2.857, 2.892, 13.524], [2.88, 8.669, 13.464], [8.659, 2.864, 13.554], [8.701, 8.648, 13.607], [13.917, 12.436, 15.54], [14.382, 8.703, 15.992], [13.386, 16.36, 15.445], [10.444, 13.605, 15.675], [10.541, 9.867, 15.527], [9.486, 17.672, 15.471], [18.193, 13.369, 15.47], [18.183, 9.406, 15.666], [17.256, 17.293, 16.006], [15.688, 14.808, 18.383], [16.262, 11.178, 18.453], [15.803, 7.182, 18.382], [11.747, 15.088, 18.49], [12.386, 11.254, 18.427], [11.884, 7.35, 18.368], [7.969, 15.352, 18.391], [8.514, 11.612, 18.345], [8.172, 7.686, 18.437], [13.966, 13.186, 20.96], [13.966, 9.336, 20.96], [13.966, 17.036, 20.96], [10.116, 13.186, 20.96], [10.116, 9.336, 20.96], [10.116, 17.036, 20.96], [17.817, 13.186, 20.96], [17.817, 9.336, 20.96], [17.817, 17.036, 20.96], [15.892, 15.111, 23.576], [15.892, 11.261, 23.576], [15.892, 7.411, 23.576], [12.041, 15.111, 23.576], [12.041, 11.261, 23.576], [12.041, 7.411, 23.576], [8.191, 15.111, 23.576], [8.191, 11.261, 23.576], [8.191, 7.411, 23.576]]}, "structure_relaxed_by_DFT": {"cell_angstrom": [[11.55, 0.0, 0.0], [0.0, 11.55, 0.0], [0.0, 0.0, 29.076]], "elements": ["Ta", "Ta", "Ta", "Ta", "Ta", "Ta", "Ta", "Ta", "Ta", "Ta", "Ta", "Ta", "Ta", "Ta", "Ta", "Ta", "B", "B", "B", "B", "B", "B", "B", "B", "Ta", "Ta", "Ta", "Ta", "Ta", "Ta", "Ta", "Ta", "Ta", "Ta", "Ta", "Ta", "Ta", "Ta", "Ta", "Ta", "B", "B", "B", "B", "B", "B", "B", "B", "Ta", "Ta", "Ta", "Ta", "Ta", "Ta", "Ta", "Ta", "Ta", "Ta", "Ta", "Ta", "Ta", "Ta", "Ta", "Ta", "B", "B", "B", "B", "B", "B", "B", "B", "Ta", "Ta", "Ta", "Ta", "Ta", "Ta", "Ta", "Ta", "Ta", "Ta", "Ta", "Ta", "Ta", "Ta", "Ta", "Ta", "B", "B", "B", "B", "B", "B", "B", "B", "La", "La", "La", "La", "La", "La", "La", "La", "La", "La", "La", "La", "La", "La", "La", "La", "La", "La", "La", "La", "La", "La", "La", "La", "La", "La", "La", "La", "La", "La", "La", "La", "La", "La", "La", "La"], "positions_angstrom": [[4.829, 1.934, 5.5], [4.829, 7.709, 5.5], [10.604, 1.934, 5.5], [10.604, 7.709, 5.5], [0.947, 3.842, 5.5], [0.947, 9.617, 5.5], [6.722, 3.842, 5.5], [6.722, 9.617, 5.5], [1.934, 0.948, 5.5], [1.934, 6.723, 5.5], [7.709, 0.948, 5.5], [7.709, 6.723, 5.5], [3.841, 4.83, 5.501], [3.841, 10.606, 5.501], [9.617, 4.83, 5.501], [9.617, 10.606, 5.501], [2.888, 2.888, 6.632], [2.888, 8.663, 6.632], [8.663, 2.888, 6.632], [8.663, 8.663, 6.632], [0.0, 0.001, 6.638], [0.0, 5.776, 6.638], [5.776, 0.001, 6.638], [5.776, 5.776, 6.638], [1.92, 4.808, 7.89], [1.92, 10.583, 7.89], [7.695, 4.808, 7.89], [7.695, 10.583, 7.89], [4.807, 3.856, 7.889], [4.807, 9.631, 7.889], [10.582, 3.856, 7.889], [10.582, 9.631, 7.889], [3.855, 0.968, 7.889], [3.855, 6.743, 7.889], [9.63, 0.968, 7.889], [9.63, 6.743, 7.889], [0.968, 1.92, 7.89], [0.968, 7.696, 7.89], [6.743, 1.92, 7.89], [6.743, 7.696, 7.89], [0.0, 0.0, 9.082], [0.0, 5.775, 9.082], [5.775, 0.0, 9.082], [5.775, 5.775, 9.082], [2.888, 2.888, 9.082], [2.888, 8.663, 9.082], [8.663, 2.888, 9.082], [8.663, 8.663, 9.082], [4.811, 1.917, 10.314], [4.809, 7.693, 10.322], [10.585, 1.921, 10.312], [10.588, 7.711, 10.302], [0.964, 3.846, 10.3], [0.972, 9.644, 10.321], [6.746, 3.859, 10.319], [6.743, 9.627, 10.322], [1.92, 0.967, 10.324], [1.922, 6.744, 10.317], [7.703, 0.962, 10.296], [7.693, 6.749, 10.318], [3.858, 4.803, 10.324], [3.855, 10.582, 10.316], [9.629, 4.812, 10.306], [9.631, 10.591, 10.309], [2.892, 2.87, 11.576], [2.873, 8.656, 11.548], [8.676, 2.899, 11.556], [8.647, 8.675, 11.579], [11.56, 0.022, 11.59], [11.555, 5.776, 11.552], [5.782, -0.022, 11.568], [5.774, 5.76, 11.565], [1.924, 4.808, 12.652], [1.898, 10.591, 12.768], [7.699, 4.788, 12.789], [7.714, 10.588, 12.757], [4.794, 3.842, 12.808], [4.812, 9.64, 12.763], [10.565, 3.859, 12.737], [10.598, 9.636, 12.667], [3.863, 0.969, 12.744], [3.85, 6.743, 12.779], [9.628, 0.962, 12.712], [9.641, 6.751, 12.654], [0.949, 1.93, 12.752], [0.961, 7.679, 12.811], [6.745, 1.923, 12.634], [6.762, 7.695, 12.785], [11.546, 0.025, 13.569], [11.54, 5.749, 13.441], [5.796, 0.011, 13.464], [5.782, 5.768, 13.381], [2.869, 2.886, 13.486], [2.882, 8.679, 13.354], [8.646, 2.874, 13.482], [8.687, 8.659, 13.517], [13.838, 12.497, 15.567], [14.308, 8.679, 15.843], [13.362, 16.405, 15.575], [10.267, 13.586, 15.626], [10.522, 9.741, 15.603], [9.439, 17.576, 15.48], [17.912, 13.518, 15.491], [18.113, 9.514, 15.604], [17.127, 17.371, 15.883], [15.901, 14.998, 18.435], [15.996, 11.234, 18.496], [15.879, 7.404, 18.468], [12.044, 15.047, 18.431], [12.11, 11.283, 18.395], [11.896, 7.345, 18.386], [8.167, 15.087, 18.389], [8.196, 11.276, 18.338], [8.231, 7.386, 18.427], [13.963, 13.189, 20.779], [13.963, 9.339, 20.779], [13.963, 17.039, 20.779], [10.113, 13.189, 20.779], [10.113, 9.339, 20.779], [10.113, 17.039, 20.779], [17.814, 13.189, 20.779], [17.814, 9.339, 20.779], [17.814, 17.039, 20.779], [15.888, 15.114, 23.394], [15.888, 11.264, 23.394], [15.888, 7.414, 23.394], [12.038, 15.114, 23.394], [12.038, 11.264, 23.394], [12.038, 7.414, 23.394], [8.188, 15.114, 23.394], [8.188, 11.264, 23.394], [8.188, 7.414, 23.394]]}, "work_of_adhesion_is_capped": "The calculated work to part is larger than the metal's own work of cohesion, so the work of adhesion is the latter. The work to part is the interface's, and a margin of under about 0.1 J/m² doesn't settle which would break first.", "notes_on_the_results": {"warnings": ["The first layer's atoms have moved sideways against one another by 0.7 Å in rms, so that layer has turned or rearranged under the rest of the film, and the results are for that structure. In PET-MAD this placing takes 2.38 J/m² to part, against a median of 2.38 for all 16."]}, "run_times": ["search of a film's placings with PET-MAD (132 atoms): 136 s on 16 vCPUs (AMD EPYC).", "r²SCAN+rVV10 relaxation of a slab, 5 runs (36 to 132 atoms): 81 to 729 s each on 16 vCPUs (AMD EPYC, Intel Xeon)."]}